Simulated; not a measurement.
{"formula": "SrSiO3", "space_group": "P2_1/c", "property": "Bader charges", "method": {"name": "r²SCAN, with Bader's analysis of the density", "program": "our DFT code", "known_error": "In our tests on over 100 crystals, our DFT code's and VASP's mean charges of an element differed by 0.01 e in the median, and by about 0.3 e at most, in perchlorates, where our DFT code's match a calculation with all the electrons."}, "notes": ["Sites are numbered by element in the order of the structure's list, and are given only where an element's atoms differ by 0.05 e or more.", "A Bader charge is not an oxidation state: in a salt it's usually smaller, and in an alloy it also counts how the atoms share the space.", "Our own script averages the atoms' charges, and gives any maximum of the density on a bond between two like atoms of a non-metal or metalloid to those atoms.", "The remaining notes are on the crystal's structure and ground state.", "The measured crystal that matches it was made under high pressure, and may be only metastable at normal pressure.", "A real form can lie above another if it is made at high pressure or temperature. DFT can also misrank two forms, as r²SCAN puts rutile above anatase, and hcp Co above bcc.", "The gap in r²SCAN is typically 20 to 30% too narrow, by our tests."], "caution": "The crystal's structure or ground state is in some doubt; see the notes after the results.", "values": {"mean_charges_e": {"Sr": 1.66, "Si": 3.31, "O": -1.66}, "charges_of_unlike_sites_e": {"O1": -1.63, "O2": -1.63, "O3": -1.7, "O4": -1.7, "O5": -1.63, "O6": -1.63}, "mean_basin_volumes_Å3": {"Sr": 16.8, "Si": 2.8, "O": 16.2}}, "structure": {"cell": {"a": 7.476, "b": 6.079, "c": 13.487, "beta": 117}, "sites": [["Sr", "4e", 0.2151, 0.0994, 0.1256], ["Sr", "4e", 0.2565, 0.5907, 0.3404], ["Si", "4e", 0.1586, 0.0881, 0.4081], ["Si", "4e", 0.4505, 0.6498, 0.1183], ["O", "4e", 0.0122, 0.6163, 0.8529], ["O", "4e", 0.0564, 0.176, 0.8997], ["O", "4e", 0.3072, 0.0898, 0.3441], ["O", "4e", 0.318, 0.0596, 0.5422], ["O", "4e", 0.3979, 0.629, 0.5471], ["O", "4e", 0.4333, 0.6737, 0.2312]], "relaxed_in": "r²SCAN", "starting_structure": "a measured one from the Crystallography Open Database"}, "ground_state": {"method": "r²SCAN", "program": "our DFT code", "energy_above_hull_meV_per_atom": 26, "magnetic_order": "none"}, "notes_on_the_results": {"notes": ["The remaining notes are on the crystal's structure and ground state.", "The crystal lies 26 meV per atom above another structure of this formula, a measured one (COD 2006166) in space group C2/c."]}, "run_times": {"this_property": ["Our DFT code, r²SCAN single point with Bader charges (40 atoms, 72 k-points): 25 s on 16 vCPUs (AMD EPYC)."]}}